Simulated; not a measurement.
{"material": "amorphous SiO₂/largely crystalline HfO₂ with an oxide layer of 75% Sr and 25% Pr", "family": "dipole layers between amorphous silica and largely crystalline hafnia", "design": {"dopant": "Sr", "codopant": "Pr", "share": 25}, "added_cations_1e14_per_cm2": {"Pr": 1.81, "Sr": 5.44}, "method": "Learned potentials made this structure. NEP89 quenched the two films, and PET-MAD relaxed them, and then, with every mass set to 25 u, melted the middle of the stack at 5000 K, held it at 3200 K for 4.5 ps, cooled it to 1400 K in 9 ps and then to 100 K, and relaxed it. r²SCAN in our DFT code at 500 eV (PAW, Γ point, dipole correction) then relaxed it for up to 12 steps, towards 0.12 eV/Å. Atoms tagged 0 stayed where the potentials put them, and those tagged 2 moved as one body. The undoped stacks' and crystalline oxides' values were calculated beforehand in our DFT code, with the same PAW files. A threshold shift is the vacuum step of a blank, which is the same stack with a layer of HfO₂, less this stack's. The learned potential is poor for open 4f shells, so it melted La in place of Pr, and only the DFT relaxation tells the two apart. There Pr is trivalent, with its 4f electrons held in the core, so their levels are left out of the gap.", "check_against_measurements": "This method missed its check: for six elements, differences between mean shifts were 0.32 V off, where 0.25 was allowed and predicting no change gives 0.44. That supports a large change's direction, and not its size. The other quantities are unchecked. No measured shift was compared for Pr. Measured with Sr alone, in other stacks: the most negative of five caps of unknown dose (Kirsch et al., Applied Physics Letters, 2008), whose shifts were 0.25 to 0.6 V in size (Sivasubramani et al., VLSI Symposium 2007).", "limits": "There is no silicon channel, gate metal or fixed charge, and the layer was put at the interface by hand. The potentials have no explicit long-range electrostatics. PET-MAD's energies favour large dipoles more than r²SCAN's do, so it probably exaggerates differences between layers. The slab's free faces can set its gap. The melt's height is fixed by an assumed volume for each oxide, which the added thickness mostly repeats.", "note": "This is one small glass. Its step scatters from glass to glass by 0.6 to 1.2 V, depending on the layer, so only the mean of many is a prediction. A state's shares are as our DFT code divides it among the atoms, and another division would give other shares.", "caution": "Some of these results are doubtful; see the notes after them.", "zero_of_the_shifts": "The blank only adds HfO₂ to HfO₂, which should shift nothing, yet its vacuum step lies 0.26 ± 0.05 V from that of the stack with no layer, for an unknown cause. So the zero of these shifts is unsure by about that much, and those from the blank were mostly more negative than the measured ones.", "threshold_shift_of_all_cells_V": {"mean": -0.888, "standard_error": 0.077, "cells": 127, "mean_from_the_stack_with_no_layer": -0.621}, "r2SCAN": {"vacuum_step_hafnia_less_silica_eV": -0.684, "slab_gap_eV": 3.996, "highest_filled_state_shares": {"O": 0.94, "Si": 0.0, "Hf": 0.03, "Sr": 0.02, "Pr": 0.01}, "lowest_empty_state_shares": {"O": 0.56, "Si": 0.03, "Hf": 0.2, "Sr": 0.07, "Pr": 0.14}, "threshold_shift_V": -0.836, "largest_force_left_eV_per_angstrom": 0.19, "dopants": {"Pr": {"effective_coordination_number": 5.23, "oxygen_bond_angstrom": 2.43, "share_of_its_oxygens_on_Si": 0.33, "share_of_its_oxygens_on_Hf": 0.67}, "Sr": {"effective_coordination_number": 5.36, "oxygen_bond_angstrom": 2.531, "share_of_its_oxygens_on_Si": 0.39, "share_of_its_oxygens_on_Hf": 0.64}}, "Si_O_Si_bridges": 44, "oxygens_on_one_Si": 8, "O_O_bonds": 0}, "structure_from_the_learned_potentials": {"cell_angstrom": [10.5, 10.5, 29.0], "elements": "O Si O Si O O O Si O O Si Si O O Si Si O Si O Si O O O O O O Si O O Si Si O Si O O O O O O O O O Si O Si Si Si Si O O O O O O O O Si Si O O O O Si Si O O Si O O O O Si O O Hf O Hf O O O O O O O Hf Hf O Hf O O O O O O O O O O O Hf O Hf O O O Hf Hf O Hf O Hf O O O O Hf O O O O O Hf Hf Hf O Hf O Hf O O O O O Hf Hf O Hf Hf Hf O Hf O Hf O O O Sr O O Pr O Sr Pr Sr O O O Sr O Sr Sr", "tags": "10011010111001110001011000111001110010000001100101111000100010110011111012112111111111122212211122222221211122212221212122211111222121122221112211111111111111111", "positions_angstrom": [[6.517, 1.937, 12.218], [8.084, 5.656, 6.453], [2.458, 1.23, 7.649], [2.246, 0.236, 13.064], [4.205, 6.263, 9.831], [4.621, 7.228, 5.358], [2.431, 2.912, 9.746], [8.967, 0.831, 7.037], [8.114, 5.761, 12.788], [5.775, 8.203, 10.223], [2.82, 2.713, 11.358], [7.81, 8.662, 6.654], [7.625, 8.585, 8.287], [8.019, 6.631, 10.362], [4.826, 7.214, 11.0], [6.604, 9.222, 9.371], [8.011, 5.58, 8.081], [2.859, 3.557, 5.62], [8.404, 7.239, 6.126], [8.436, 9.62, 11.533], [5.014, 1.647, 7.095], [1.839, 9.609, 16.55], [1.26, 1.087, 14.042], [6.356, 9.006, 6.022], [0.539, 3.223, 7.817], [4.599, 8.04, 7.821], [5.868, 2.843, 11.039], [9.217, 4.629, 10.355], [8.785, 0.455, 12.39], [5.016, 5.669, 5.772], [3.93, 6.607, 8.247], [7.329, 10.141, 10.481], [1.242, 7.409, 9.147], [1.699, 3.491, 12.185], [9.648, 1.973, 6.088], [4.716, 5.544, 7.35], [0.81, 0.789, 10.377], [10.43, 6.488, 8.805], [6.643, 5.344, 5.688], [5.637, 10.237, 8.611], [2.336, 6.854, 8.005], [2.965, 3.714, 7.231], [6.07, 1.26, 8.242], [6.748, 4.216, 11.085], [7.106, 7.104, 13.03], [10.417, 3.417, 6.299], [4.815, 8.59, 6.292], [2.105, 7.901, 12.142], [9.85, 0.458, 8.331], [3.716, 8.005, 11.83], [1.484, 2.775, 16.352], [2.999, 1.201, 11.97], [1.532, 7.207, 10.748], [3.967, 4.629, 5.025], [7.546, 1.38, 7.595], [0.984, 8.976, 8.897], [7.81, 1.546, 13.172], [3.644, 0.997, 6.507], [3.87, 9.921, 6.077], [9.304, 4.615, 6.068], [4.373, 3.289, 11.456], [1.226, 3.705, 5.316], [9.024, 5.926, 9.273], [7.95, 5.246, 11.259], [8.76, 9.914, 6.249], [3.258, 1.998, 5.26], [0.109, 10.165, 9.563], [7.853, 8.452, 12.52], [5.959, 2.204, 9.563], [8.757, 2.822, 13.381], [1.571, 9.431, 12.326], [2.073, 2.758, 8.183], [4.214, 4.492, 15.916], [3.275, 9.08, 22.153], [8.499, 3.648, 17.541], [8.484, 0.069, 20.03], [1.523, 7.966, 22.439], [1.544, 7.752, 20.216], [1.48, 0.063, 20.037], [1.535, 2.6, 20.211], [8.677, 7.739, 20.287], [8.234, 9.464, 16.621], [5.0, 2.07, 20.376], [6.731, 3.21, 18.765], [3.178, 1.305, 19.88], [3.249, 6.504, 19.692], [3.559, 10.246, 18.685], [10.274, 0.053, 23.542], [8.522, 4.151, 23.968], [5.021, 4.15, 23.975], [6.856, 7.794, 18.232], [8.525, 1.345, 23.917], [1.526, 9.405, 23.965], [4.819, 7.778, 20.205], [3.366, 10.118, 14.123], [9.001, 5.213, 18.913], [10.273, 9.081, 22.152], [8.522, 9.403, 23.968], [5.023, 6.593, 23.918], [3.275, 5.3, 23.544], [10.27, 1.303, 21.957], [3.275, 0.05, 23.544], [1.52, 6.595, 23.91], [8.602, 2.533, 20.405], [1.519, 1.346, 23.914], [10.206, 1.2, 19.848], [10.249, 6.509, 19.726], [10.226, 2.61, 18.358], [6.774, 0.051, 23.544], [3.276, 3.831, 22.153], [8.522, 2.715, 22.442], [10.277, 10.316, 18.278], [6.769, 3.832, 22.154], [3.275, 1.304, 21.962], [5.024, 9.402, 23.971], [1.469, 3.521, 18.218], [6.768, 6.554, 21.962], [3.276, 2.574, 18.254], [6.771, 9.082, 22.152], [1.497, 5.375, 19.057], [10.273, 6.553, 21.957], [8.522, 7.966, 22.441], [6.772, 5.3, 23.546], [1.518, 9.168, 18.529], [8.145, 1.744, 16.905], [8.49, 9.107, 18.649], [6.439, 10.454, 18.546], [6.735, 0.403, 16.351], [1.526, 4.153, 23.967], [3.274, 6.554, 21.96], [5.027, 1.344, 23.92], [5.07, 9.433, 16.4], [8.525, 6.592, 23.912], [5.066, 3.773, 17.497], [5.104, 8.842, 18.369], [10.274, 3.829, 22.152], [5.023, 7.964, 22.443], [1.525, 2.715, 22.44], [10.274, 5.301, 23.541], [10.248, 7.812, 18.19], [6.911, 1.531, 19.846], [6.825, 4.689, 16.757], [5.022, 2.714, 22.444], [6.772, 1.306, 21.96], [9.539, 4.584, 16.168], [5.807, 6.566, 12.141], [6.066, 4.463, 14.45], [1.974, 7.159, 13.565], [5.321, 1.912, 16.493], [3.144, 1.146, 16.037], [6.683, 7.002, 14.547], [10.117, 0.512, 15.934], [3.282, 8.137, 15.31], [0.535, 3.775, 14.38], [4.46, 5.109, 18.987], [9.664, 9.224, 10.581], [7.224, 0.788, 14.455], [8.27, 6.774, 16.363], [3.257, 7.702, 18.016], [10.18, 2.524, 11.216], [6.758, 5.78, 19.727]]}, "structure_after_r2SCAN": {"cell_angstrom": [10.5, 10.5, 29.0], "elements": "O Si O Si O O O Si O O Si Si O O Si Si O Si O Si O O O O O O Si O O Si Si O Si O O O O O O O O O Si O Si Si Si Si O O O O O O O O Si Si O O O O Si Si O O Si O O O O Si O O Hf O Hf O O O O O O O Hf Hf O Hf O O O O O O O O O O O Hf O Hf O O O Hf Hf O Hf O Hf O O O O Hf O O O O O Hf Hf Hf O Hf O Hf O O O O O Hf Hf O Hf Hf Hf O Hf O Hf O O O Sr O O Pr O Sr Pr Sr O O O Sr O Sr Sr", "tags": "10011010111001110001011000111001110010000001100101111000100010110011111012112111111111122212211122222221211122212221212122211111222121122221112211111111111111111", "positions_angstrom": [[6.482, 1.988, 12.182], [8.084, 5.656, 6.453], [2.458, 1.23, 7.649], [2.36, 0.288, 12.769], [4.251, 6.266, 9.814], [4.621, 7.228, 5.358], [2.455, 3.046, 9.718], [8.967, 0.831, 7.037], [8.214, 5.926, 12.824], [5.714, 8.31, 10.282], [2.965, 2.88, 11.285], [7.81, 8.662, 6.654], [7.625, 8.585, 8.287], [8.083, 6.618, 10.391], [4.871, 7.184, 10.998], [6.609, 9.235, 9.376], [8.011, 5.58, 8.081], [2.859, 3.557, 5.62], [8.404, 7.239, 6.126], [8.487, 9.775, 11.489], [5.014, 1.647, 7.095], [2.007, 9.886, 16.192], [1.298, 1.094, 13.677], [6.356, 9.006, 6.022], [0.539, 3.223, 7.817], [4.599, 8.04, 7.821], [5.945, 2.935, 10.976], [9.326, 4.643, 10.369], [8.827, 0.657, 12.275], [5.016, 5.669, 5.772], [3.93, 6.607, 8.247], [7.373, 10.201, 10.413], [1.236, 7.409, 9.12], [1.942, 3.693, 12.193], [9.648, 1.973, 6.088], [4.716, 5.544, 7.35], [0.927, 0.853, 10.268], [10.43, 6.488, 8.805], [6.643, 5.344, 5.688], [5.637, 10.237, 8.611], [2.336, 6.854, 8.005], [2.965, 3.714, 7.231], [6.07, 1.26, 8.242], [6.849, 4.275, 11.068], [7.156, 7.253, 12.943], [10.417, 3.417, 6.299], [4.815, 8.59, 6.292], [2.106, 7.84, 12.085], [9.85, 0.458, 8.331], [3.745, 7.752, 11.979], [1.629, 3.106, 15.86], [3.122, 1.323, 11.735], [1.568, 7.147, 10.698], [3.967, 4.629, 5.025], [7.546, 1.38, 7.595], [0.984, 8.976, 8.897], [7.917, 1.85, 12.983], [3.644, 0.997, 6.507], [3.87, 9.921, 6.077], [9.304, 4.615, 6.068], [4.485, 3.484, 11.379], [1.226, 3.705, 5.316], [9.035, 5.908, 9.276], [8.1, 5.237, 11.342], [8.76, 9.914, 6.249], [3.258, 1.998, 5.26], [0.163, 10.21, 9.542], [7.901, 8.611, 12.471], [5.986, 2.253, 9.524], [8.733, 3.224, 12.882], [1.767, 9.424, 12.075], [2.073, 2.758, 8.183], [4.221, 4.821, 15.578], [3.39, 9.306, 21.705], [8.581, 3.892, 17.3], [8.599, 0.305, 19.636], [1.638, 8.192, 21.99], [1.641, 7.974, 19.78], [1.568, 0.304, 19.621], [1.641, 2.837, 19.756], [8.791, 7.976, 19.858], [8.31, 9.724, 16.245], [5.118, 2.271, 19.899], [6.749, 3.668, 18.48], [3.298, 1.52, 19.443], [3.311, 6.697, 19.272], [3.664, 10.384, 18.375], [10.388, 0.279, 23.093], [8.637, 4.377, 23.519], [5.136, 4.376, 23.527], [6.967, 7.979, 17.823], [8.64, 1.571, 23.468], [1.64, 9.631, 23.517], [4.926, 7.926, 19.784], [3.53, 10.273, 13.806], [9.058, 5.457, 18.545], [10.387, 9.306, 21.704], [8.637, 9.628, 23.519], [5.137, 6.819, 23.47], [3.389, 5.526, 23.095], [10.385, 1.529, 21.508], [3.39, 0.276, 23.096], [1.635, 6.82, 23.462], [8.745, 2.813, 19.911], [1.634, 1.572, 23.466], [10.305, 1.426, 19.402], [10.353, 6.745, 19.307], [10.376, 2.77, 17.827], [6.888, 0.277, 23.095], [3.39, 4.057, 21.704], [8.636, 2.941, 21.993], [10.381, 10.518, 17.86], [6.884, 4.058, 21.706], [3.39, 1.53, 21.513], [5.138, 9.627, 23.522], [1.583, 3.751, 17.77], [6.882, 6.78, 21.513], [3.356, 2.734, 17.778], [6.885, 9.308, 21.703], [1.563, 5.604, 18.615], [10.388, 6.779, 21.509], [8.636, 8.192, 21.993], [6.886, 5.526, 23.097], [1.624, 9.41, 18.137], [8.014, 1.858, 17.202], [8.597, 9.343, 18.264], [6.473, 10.586, 18.256], [6.775, 0.605, 16.138], [1.641, 4.378, 23.519], [3.389, 6.78, 21.512], [5.141, 1.57, 23.472], [5.197, 9.67, 16.059], [8.639, 6.818, 23.463], [5.145, 3.992, 17.089], [5.212, 9.005, 18.026], [10.389, 4.055, 21.704], [5.138, 8.19, 21.994], [1.64, 2.941, 21.992], [10.389, 5.526, 23.092], [10.343, 8.018, 17.756], [7.052, 1.818, 19.32], [6.945, 4.765, 16.266], [5.137, 2.939, 21.996], [6.886, 1.532, 21.512], [9.7, 4.783, 15.922], [5.94, 6.552, 12.046], [6.004, 4.647, 14.057], [1.774, 7.154, 13.5], [5.379, 2.151, 16.056], [3.19, 1.395, 15.585], [6.596, 7.24, 14.412], [10.145, 0.929, 15.599], [3.47, 8.343, 15.084], [0.971, 4.728, 14.2], [4.469, 5.294, 18.562], [9.738, 9.325, 10.612], [7.656, 1.323, 14.465], [8.374, 6.953, 16.034], [3.367, 7.878, 17.572], [10.466, 2.616, 11.279], [6.796, 6.022, 19.334]]}, "notes_on_the_results": {"known_limit": "Where our DFT code holds a lanthanide's 4f shell in the core, it uses pslibrary's PAW files with an added f projector. That projector was set by agreement with VASP, so a repeat in VASP isn't wholly independent. "}, "run_times": ["melt and quench of 2 cells with the learned potential PET-MAD, 64 runs (161 atoms): 2,069 to 5,123 s each on 4 vCPUs (AMD EPYC, Intel Xeon).", "r²SCAN relaxation in our DFT code, 127 runs (161 atoms): 134 to 1,292 s each on 16 vCPUs (AMD EPYC, Intel Xeon).", "HSE06 single point in our DFT code, 4 runs (161 atoms): 418 to 782 s each on 16 vCPUs (AMD EPYC, Intel Xeon)."]}